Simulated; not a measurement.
{"formula": "Hf4Ru5Ga", "space_group": "P4/mmm", "property": "relaxed structure and formation energy", "method": {"name": "r²SCAN", "program": "dft", "known_error": "On alloys and other crystals with few anions or none in our tests, it missed measured formation enthalpies by 0.05 eV per atom and volumes by 1.5% on average. Its competing phases and elements may have used any of our builds. Put on one zero, their energies agreed within 0.13 meV per atom in nine of ten, but about one magnetic run in fifty ended in another state."}, "notes": ["A learned potential took the relaxation's first steps, and DFT finished it. No distortion of lower symmetry was looked for, except any that an order of spins or orbitals brings, so the crystal may be unstable against one.", "The values with spin–orbit coupling rest on a further run, with no atom moved. All the others leave it out.", "The hull is built from a list of measured and predicted phases of these elements, in the same method. Most of those were relaxed by a learned potential and then loosely by DFT, which in a few left the potential's cell as it was.", "In our tests the cohesive energies of 22 transition metals missed by 0.4 eV per atom on average, and a compound carries its elements' errors in proportion.", "The states at the Fermi level are averaged over about 0.1 eV.", "A label such as Hf1 counts that element's sites, in the structure's order.", "The formation energy is relative to hcp Hf, hcp Ru and α-Ga.", "Our list of phases has no other structure of this formula, so none was compared."], "values": {"formation_energy_eV_per_atom": -0.788, "energy_above_hull_meV_per_atom": 7, "cohesive_energy_eV_per_atom": 6.76, "band_gap_eV": 0.0, "states_at_fermi_level_per_eV_per_atom": 0.19, "unenhanced_sommerfeld_coefficient_mJ_per_K2_per_mol_of_atoms": 0.44, "density_g_per_cm3": 13.21, "volume_Å3_per_atom": 16.2, "magnetic_order": "none", "formation_energy_with_spin_orbit_eV_per_atom": -0.796, "band_gap_with_spin_orbit_eV": 0.0, "states_at_fermi_level_with_spin_orbit_per_eV_per_atom": 0.19, "dimensions_of_bonding": 3, "is_polar": false, "nearest_neighbours_Å": {"Ru–Ga": 2.68, "Hf–Ru": 2.74}, "neighbours": {"Hf1": "8 Ru (4 at 2.77 and 4 at 2.80 Å) and 6 Hf (4 at 3.21, 1 at 3.26 and 1 at 3.27 Å)", "Hf2": "8 Ru (4 at 2.74 and 4 at 2.82 Å), 1 Ga at 2.97 Å and 5 Hf (4 at 3.21 and 1 at 3.26 Å)", "Ru1": "8 Hf at 2.80 Å and 6 Ru (4 at 3.21 and 2 at 3.22 Å)", "Ru2": "8 Hf (4 at 2.77 and 4 at 2.82 Å) and 6 Ru (4 at 3.21 and 2 at 3.22 Å)", "Ru3": "4 Ga at 2.68 Å, 4 Hf at 2.74 Å and 6 Ru (1 at 2.86, 4 at 3.21 and 1 at 3.22 Å)", "Ga": "8 Ru at 2.68 Å and 2 Hf at 2.97 Å"}, "shortest_distances_of_other_pairs_Å": {"Ga–Ga": 3.21}, "lowest_mixture_of_other_formulas": [{"formula": "Hf5Ru6Ga", "space_group": "Immm", "share_of_atoms": 0.6, "formation_energy_eV_per_atom": -0.809, "structure_is_by_analogy": true}, {"formula": "Hf3Ru4Ga", "space_group": "R-3m", "share_of_atoms": 0.4, "formation_energy_eV_per_atom": -0.774, "structure_is_by_analogy": true}], "energy_above_that_mixture_meV_per_atom": 7}, "structure": {"cell": {"a": 3.209, "c": 15.734}, "sites": [["Hf", "2g", 0, 0, 0.1038], ["Hf", "2g", 0, 0, 0.3113], ["Ru", "1c", 0.5, 0.5, 0], ["Ru", "2h", 0.5, 0.5, 0.2045], ["Ru", "2h", 0.5, 0.5, 0.409], ["Ga", "1b", 0, 0, 0.5]], "relaxed_in": "r²SCAN", "before_relaxation": {"source": "a calculated one from the Open Quantum Materials Database", "space_group": "P4/mmm", "cell": {"a": 3.222, "c": 15.82}, "sites": [["Hf", "2g", 0, 0, 0.1037], ["Hf", "2g", 0, 0, 0.3108], ["Ru", "1c", 0.5, 0.5, 0], ["Ru", "2h", 0.5, 0.5, 0.2043], ["Ru", "2h", 0.5, 0.5, 0.4083], ["Ga", "1b", 0, 0, 0.5]]}}, "notes_on_the_results": {"notes": ["The relaxed crystal is itself among the listed phases, one from OQMD.", "No lower state came from starting with parallel spins."]}, "run_times": {"relaxation_and_ground_state": ["The learned potential PET-MAD, first guess at the structure, which DFT may not use (10 atoms): 10 s on 4 vCPUs (AMD EPYC).", "r²SCAN single point, 5 runs (10 atoms): from 10 s (256 k-points, light settings) to 20 s (256 k-points, spin-polarised, light settings) on 4 vCPUs (AMD EPYC), summing to 79 s.", "r²SCAN relaxation, 2 runs (10 atoms): 10 s (512 k-points, 4 steps) and 13 s (256 k-points, 6 steps) on 16 vCPUs (AMD EPYC).", "r²SCAN single point with band energies (10 atoms, 288 k-points, bands at 145 k-points): 12 s on 16 vCPUs (AMD EPYC).", "r²SCAN single point with density of states (10 atoms, 162 k-points, 1,296-point k-mesh for the density of states): 24 s on 4 vCPUs (AMD EPYC).", "r²SCAN+SOC single point with density of states (10 atoms, 162 k-points, 1,296-point k-mesh for the density of states): 34 s on 16 vCPUs (AMD EPYC).", "Together these used 26 vCPU-minutes."]}}